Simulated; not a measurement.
{"formula": "CsTl2AgI4", "space_group": "Cmcm", "property": "electric field gradients and quadrupole couplings", "method": {"name": "r²SCAN+rVV10", "program": "dft", "known_error": "In our tests on 74 crystals, 83 quadrupole couplings of various elements lay typically 10% from the measured ones, and within 25% four times in five, though small ones can be far off."}, "notes": ["The gradients are for atoms at rest. Vzz is the tensor's principal value of largest size. A coupling is the size of eQVzz/h, for the isotope's tabulated quadrupole moment Q (Stone, IAEA, INDC(NDS)-0833, 2021). A site's number counts its element's sites in the structure's order.", "Spin–orbit coupling is left out, which can move the gradients at and beside Tl and I. In our tests it moved some heavy elements' by next to nothing, and Bi's in Bi₂Se₃ by over half.", "We haven't compared a gradient at Tl with measurement, so the known error doesn't cover it.", "The remaining notes are on the crystal's structure and ground state.", "r²SCAN+rVV10 puts Cu's and Ag's filled d levels too high, so such a compound's gap is typically 1 to 2 eV too narrow, and can close.", "With spin–orbit coupling a gap in r²SCAN+rVV10 is usually too narrow, so it needn't be nearer the real one than the gap without."], "caution": "Some of these results are doubtful; see the notes after them.", "structure": {"cell": {"a": 4.833, "b": 16.593, "c": 17.08}, "sites": [["Cs", "4c", 0, 0.1078, 0.25], ["Tl", "8f", 0, 0.3675, 0.0545], ["Ag", "4c", 0, 0.836, 0.25], ["I", "4a", 0, 0, 0], ["I", "4c", 0, 0.4297, 0.25], ["I", "8f", 0, 0.2721, 0.621]], "relaxed_in": "r²SCAN+rVV10", "starting_structure": "a calculated one from the Alexandria database"}, "values": {"sites": {"Cs": {"Vzz_1e21_V_per_m2": 0.3, "asymmetry": 0.92, "isotope": "133Cs", "quadrupole_coupling_size_MHz": 0.025, "highest_NQR_line_MHz": 0.005}, "Tl": {"Vzz_1e21_V_per_m2": 2.47, "asymmetry": 0.29}, "Ag": {"Vzz_1e21_V_per_m2": -0.41, "asymmetry": 0.62}, "I1": {"Vzz_1e21_V_per_m2": -11.2, "asymmetry": 0.01, "Vzz_axis": "at 87° to its shortest bond (to Tl)", "isotope": "127I", "quadrupole_coupling_size_MHz": 186, "highest_NQR_line_MHz": 55.9}, "I2": {"Vzz_1e21_V_per_m2": 18.6, "asymmetry": 0.42, "Vzz_axis": "along a", "isotope": "127I", "quadrupole_coupling_size_MHz": 310, "highest_NQR_line_MHz": 89.9}, "I3": {"Vzz_1e21_V_per_m2": 20.3, "asymmetry": 0.21, "Vzz_axis": "towards a neighbouring Ag", "isotope": "127I", "quadrupole_coupling_size_MHz": 338, "highest_NQR_line_MHz": 101}}}, "ground_state": {"method": "r²SCAN+rVV10", "program": "dft", "energy_above_hull_meV_per_atom": 33, "magnetic_order": "none"}, "notes_on_the_results": {"notes": ["By Löwdin's projections, I1's p orbital along the axis of Vzz holds 1.88 electrons, and the two across it 1.72 each on average; I2's p orbital along the axis of Vzz holds 1.75 electrons, and the two across it 1.80 each on average; I3's p orbital along the axis of Vzz holds 1.72 electrons, and the two across it 1.80 each on average. These counts move charge from anions to cations, so they compare only between sites with like neighbours, and to about 0.03 electron. In our tests an imbalance of under 0.2 electron followed the gradient poorly.", "Where the asymmetry is near 1, Vzz's sign and axis say little."]}, "run_times": {"this_property": ["r²SCAN+rVV10 single point with electric field gradients (16 atoms, 80 k-points): 30 s on 16 vCPUs (Intel Xeon).", "r²SCAN+rVV10 single point (16 atoms, 80 k-points): 36 s on 16 vCPUs (Intel Xeon).", "Together these used 18 vCPU-minutes."]}}